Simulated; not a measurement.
{"conductor": "Al3Sc (L12)", "space_group": "Pm-3m (221)", "shape": "a free-standing (100) film with both faces ending in Al", "atoms_in_the_bare_cut's_repeat": "Al8Sc2", "cover_on_the_upper_face": "H", "nominal_thickness_nm_at_r²SCAN's_lattice": 1.02, "series": ["The (100) films of Al3Sc (L12) with both faces ending in Al, with H on the upper face", "Covers on the 1.02 nm (100) film of Al3Sc (L12) with both faces ending in Al"], "about": "The ballistic conductance counts the channels that are open along the current, with the atoms at rest. It's the most that this perfect periodic structure could pass, with ideal contacts, and isn't a resistivity: a real line conducts far less once it's longer than a mean free path, and roughness can scatter its surface's states most.", "method": "Plane-wave PAW DFT in VASP, in r²SCAN, PBEsol and RPBE, at 450 eV, with the datasets H, Al and Sc_sv, about 13 Å of vacuum and no dipole correction. The structure is r²SCAN's, and in PBEsol and RPBE it's scaled evenly to that method's own bulk volume, without being relaxed again. The self-consistent run, which gives the work function, has a Gaussian smearing of 0.06 eV, and k-points that span 60 Å or more. In its fixed potential we took the bands and their slopes at 1004 k-points in r²SCAN, on a mesh that is 3 times as fine near the Fermi level. Our own script then continued each level linearly across its cell of that mesh, found the chemical potential at 300 K, and averaged the number of open channels over the electrons' energies. The bulk's values are calculated likewise, along the same direction. The nominal thickness is that of a layer that holds the conductor's atoms at the bulk's mean volume for an atom. The adsorption energy is over the bare film and half of a molecule of H2, at 0 K and with no zero-point energy, so a negative one binds. 1 fΩ m² is 10⁻¹⁵ Ω m², and one quantum is 77.5 µS.", "structure_found_by": "It's a flat cut through the crystal. It keeps r²SCAN's bulk lattice along its plane, in the shortest repeat. PBEsol relaxed all its atoms, both as cut and from a shaken start with no symmetry. The shaken one ended no lower, to within 5 meV, so r²SCAN then relaxed the other. Longer repeats and other packings weren't searched, so it needn't be the lowest form, and a real film might reconstruct or break up. One H atom in each repeat was then set on the upper face at 6 places in turn, and the whole film was shaken and relaxed in PBEsol. Those ended up to 0.47 eV apart, and r²SCAN relaxed the lowest, in any symmetry that it nearly had and that cost it no energy. Other coverages, other orders and starts beneath the face weren't tried. The cover has one atom in each repeat of the bare film, or 6.0 per nm². It's perfectly ordered, so it changes the bands but scatters nothing. Its atoms lie 4.1 Å apart, in rows that are 4.1 Å apart and run at 0° to [010] and 45° to [011]. r²SCAN's relaxation has 0.1 eV of smearing, and k-points that span 40 Å or more. With those it also tried a start with parallel moments and one with mixed signs. No moment of 0.1 μB stayed that lowers the cell by 3 meV, so the final runs start with no spin.", "tests": "Our sums gave free electrons' exact conductance within 1% in one, two and three dimensions, but they can miscount at a node or a small gap, usually upwards, unless the mesh there is very fine. Several metals' bulk conductances are within about 1% of those that a second code, our DFT code, gave by another method, and CoSi's and CuAl2's within 3%. A finer mesh moved most tested bulks' by at most about 1%. In seven films, of Cu, Ru, Mo, NiAl, MoP, CoSi and NbAs, a cutoff of 600 eV, 5 Å more vacuum, denser k-points or a finer mesh for the bands moved r²SCAN's conductance by at most 1.1%, its excess energy by 0.4% and its work function by 0.03 eV (0.7%). ", "lab_check": "The conductance hasn't been checked against measurements. The work functions missed our check, on 24 clean faces of ten elements, in films of 1.5 nm or more, against Derry, Kern and Worth's recommended values (as arXiv:1902.07811 quotes them). On average r²SCAN's were 0.28 eV (5.9%) off, PBEsol's 0.20 eV (4.2%) and RPBE's 0.41 eV (8.7%), mostly too low, where our mark was 5%. Their changes between faces were 38 to 43% off, against a mark of 35%, though about 89% had the right sign.", "results": {"r²SCAN": {"ballistic_conductance_along": {"[010]": {"in_quanta_of_2e2_over_h_per_nm_of_width": 7.87, "per_area_of_the_cross_section_per_fOhm_m2": 0.597, "the_bulk's_per_fOhm_m2": 0.581, "over_the_bulk's": 1.03, "over_the_bare_film's": 1.14, "quanta_with_the_chemical_potential_shifted_by_eV": {"-0.2": 6.34, "-0.1": 7.23, "+0.1": 7.59, "+0.2": 7.29}, "conductivity_over_the_bulk's_if_all_states_had_one_lifetime": 0.771}, "[011]": {"in_quanta_of_2e2_over_h_per_nm_of_width": 7.75, "per_area_of_the_cross_section_per_fOhm_m2": 0.587, "the_bulk's_per_fOhm_m2": 0.571, "over_the_bulk's": 1.03, "over_the_bare_film's": 1.1, "quanta_with_the_chemical_potential_shifted_by_eV": {"-0.2": 6.2, "-0.1": 7.14, "+0.1": 7.85, "+0.2": 7.67}, "conductivity_over_the_bulk's_if_all_states_had_one_lifetime": 0.816}}, "density_of_states_at_the_chemical_potential_per_eV_and_atom_of_the_conductor": 0.454, "the_bulk's_density_of_states": 0.291, "mean_of_the_two_faces'_work_functions_eV": 4.23, "adsorption_energy_eV_per_atom": -0.02}, "PBEsol": {"lengths_scaled_by": 0.9967, "ballistic_conductance_along": {"[010]": {"in_quanta_of_2e2_over_h_per_nm_of_width": 7.9, "per_area_of_the_cross_section_per_fOhm_m2": 0.601, "the_bulk's_per_fOhm_m2": 0.584, "over_the_bulk's": 1.03, "over_the_bare_film's": 1.15, "quanta_with_the_chemical_potential_shifted_by_eV": {"-0.2": 6.34, "-0.1": 7.16, "+0.1": 7.61, "+0.2": 7.22}, "conductivity_over_the_bulk's_if_all_states_had_one_lifetime": 0.766}, "[011]": {"in_quanta_of_2e2_over_h_per_nm_of_width": 7.8, "per_area_of_the_cross_section_per_fOhm_m2": 0.594, "the_bulk's_per_fOhm_m2": 0.576, "over_the_bulk's": 1.03, "over_the_bare_film's": 1.12, "quanta_with_the_chemical_potential_shifted_by_eV": {"-0.2": 6.15, "-0.1": 7.08, "+0.1": 7.9, "+0.2": 7.55}, "conductivity_over_the_bulk's_if_all_states_had_one_lifetime": 0.815}}, "density_of_states_at_the_chemical_potential_per_eV_and_atom_of_the_conductor": 0.487, "the_bulk's_density_of_states": 0.31, "mean_of_the_two_faces'_work_functions_eV": 4.23, "adsorption_energy_eV_per_atom": -0.07}, "RPBE": {"lengths_scaled_by": 1.0122, "ballistic_conductance_along": {"[010]": {"in_quanta_of_2e2_over_h_per_nm_of_width": 7.91, "per_area_of_the_cross_section_per_fOhm_m2": 0.593, "the_bulk's_per_fOhm_m2": 0.574, "over_the_bulk's": 1.03, "over_the_bare_film's": 1.1, "quanta_with_the_chemical_potential_shifted_by_eV": {"-0.2": 6.32, "-0.1": 7.13, "+0.1": 7.53, "+0.2": 6.98}, "conductivity_over_the_bulk's_if_all_states_had_one_lifetime": 0.779}, "[011]": {"in_quanta_of_2e2_over_h_per_nm_of_width": 7.83, "per_area_of_the_cross_section_per_fOhm_m2": 0.586, "the_bulk's_per_fOhm_m2": 0.562, "over_the_bulk's": 1.04, "over_the_bare_film's": 1.08, "quanta_with_the_chemical_potential_shifted_by_eV": {"-0.2": 6.13, "-0.1": 7.07, "+0.1": 7.78, "+0.2": 7.27}, "conductivity_over_the_bulk's_if_all_states_had_one_lifetime": 0.826}}, "density_of_states_at_the_chemical_potential_per_eV_and_atom_of_the_conductor": 0.507, "the_bulk's_density_of_states": 0.328, "mean_of_the_two_faces'_work_functions_eV": 4.13, "adsorption_energy_eV_per_atom": 0.09}}, "agreement_on_the_conductance_per_area": {"[010]": {"range_across_methods_as_percent_of_their_mean": 1, "it_is": "within 3% of the bulk's in at least one method"}, "[011]": {"range_across_methods_as_percent_of_their_mean": 1, "it_is": "within 3% of the bulk's in at least one method"}}, "inside_the_film": {"about": "In r²SCAN. The shares of the conductance along [010] weigh each state by its projections on the atoms' spheres, which favour d orbitals.", "layers": 5, "spacings_of_the_top_layers_in_the_bulk_and_here_A": [[2.043, 2.043], [2.043, 2.037], [2.043, 2.065]], "the_cover": {"atoms_per_nm2": 6.0, "height_over_the_conductor's_highest_atom_A": 1.11, "bonds_within_1.25_times_its_shortest_A": {"Al": [1.8, 1.8]}, "percent_of_the_conductance": 1.6}, "percent_of_the_conductance_by_layer_from_the_top": [["Al2", 17.9], ["AlSc", 32.8], ["Al2", 8.0], ["AlSc", 26.3], ["Al2", 13.5]]}, "structure_in_r²SCAN": {"repeat_A": [[4.0866, 0.0, 0.0], [0.0, 4.0866, 0.0]], "currents'_directions": {"[010]": [1.0, 0.0, 0.0], "[011]": [0.707, 0.707, 0.0]}, "atoms_A": [["Al", 2.091, 4.144, 7.317], ["Al", 0.059, 2.089, 7.317], ["Al", 2.096, 2.095, 9.341], ["Sc", 0.053, 4.137, 9.428], ["Al", 2.102, 4.149, 11.449], ["Al", 0.064, 2.101, 11.449], ["Al", 2.098, 2.096, 13.485], ["Sc", 0.069, 4.154, 13.486], ["Al", 2.127, 4.26, 15.529], ["Al", 0.175, 2.125, 15.529], ["H", 1.377, 1.376, 16.639]]}, "run_times": ["r²SCAN relaxation of a bulk crystal, in VASP, 3 runs (1 to 4 atoms): 12 to 28 s each on 16 vCPUs (AMD EPYC).", "r²SCAN bands of a bulk crystal, in VASP (4 atoms): 249 s on 32 vCPUs (Intel Xeon).", "PBEsol relaxation of a bulk crystal, in VASP, 4 runs (1 to 4 atoms): 6 to 19 s each on 16 vCPUs (AMD EPYC).", "PBEsol bands of a bulk crystal, in VASP (4 atoms): 132 s on 32 vCPUs (AMD EPYC).", "RPBE relaxation of a bulk crystal, in VASP, 4 runs (1 to 4 atoms): 6 to 17 s each on 16 vCPUs (AMD EPYC).", "RPBE bands of a bulk crystal, in VASP (4 atoms): 50 s on 32 vCPUs (AMD EPYC).", "PBEsol relaxation of a film, in VASP, 9 runs (10 to 11 atoms): 66 to 770 s each on 16 vCPUs (AMD EPYC).", "r²SCAN relaxation of a film, in VASP, 2 runs (10 to 11 atoms): 223 to 411 s each on 16 vCPUs (AMD EPYC).", "r²SCAN single point of a film, in VASP, 5 runs (10 to 11 atoms): 138 to 567 s each on 16 vCPUs (AMD EPYC, Intel Xeon).", "r²SCAN bands of a film, in VASP, 2 runs (10 to 11 atoms): 2,271 to 2,459 s each on 16 vCPUs (AMD EPYC).", "r²SCAN single point of a bulk crystal, in VASP, 2 runs (1 to 4 atoms): 20 to 131 s each on 16 vCPUs (AMD EPYC).", "PBEsol bands of a film, in VASP, 2 runs (10 to 11 atoms): 917 to 2,343 s each on 16 vCPUs (AMD EPYC).", "PBEsol single point of a bulk crystal, in VASP, 2 runs (1 to 4 atoms): 5 to 25 s each on 16 vCPUs (AMD EPYC).", "RPBE bands of a film, in VASP, 2 runs (10 to 11 atoms): 976 to 2,657 s each on 16 vCPUs (AMD EPYC).", "RPBE single point of a bulk crystal, in VASP, 2 runs (1 to 4 atoms): 37 to 124 s each on 16 vCPUs (AMD EPYC).", "r²SCAN relaxation of a molecule, in VASP, 2 runs (2 atoms): 26 to 31 s each on 16 vCPUs (AMD EPYC).", "r²SCAN single point of a molecule, in VASP (2 atoms): 12 s on 16 vCPUs (AMD EPYC).", "PBEsol single point of a film, in VASP (10 atoms): 68 s on 16 vCPUs (AMD EPYC).", "PBEsol relaxation of a molecule, in VASP, 2 runs (2 atoms): 6 to 11 s each on 16 vCPUs (AMD EPYC, Intel Xeon).", "PBEsol single point of a molecule, in VASP (2 atoms): 7 s on 16 vCPUs (AMD EPYC).", "RPBE single point of a film, in VASP (10 atoms): 99 s on 16 vCPUs (AMD EPYC).", "RPBE relaxation of a molecule, in VASP, 2 runs (2 atoms): 6 to 25 s each on 16 vCPUs (AMD EPYC).", "RPBE single point of a molecule, in VASP (2 atoms): 8 s on 16 vCPUs (AMD EPYC)."]}